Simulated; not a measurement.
{"formula": "CaLaMgZn", "space_group": "F-43m", "property": "Bader charges", "method": {"name": "r²SCAN, with Bader's analysis of the density", "program": "our DFT code", "known_error": "In our tests on over 100 crystals, our DFT code's and VASP's mean charges of an element differed by 0.01 e in the median, and by about 0.3 e at most, in perchlorates, where our DFT code's match a calculation with all the electrons."}, "notes": ["A Bader charge is not an oxidation state: in a salt it's usually smaller, and in an alloy it also counts how the atoms share the space.", "Our own script averages the atoms' charges, and gives any maximum of the density on a bond between two like atoms of a non-metal or metalloid to those atoms.", "Electrons between the atoms, as in an electride, count as an atom's unless the density has a maximum there."], "values": {"mean_charges_e": {"Ca": 1.27, "La": 0.85, "Mg": -0.59, "Zn": -1.53}, "mean_basin_volumes_Å3": {"Ca": 16.3, "La": 30.6, "Mg": 30.0, "Zn": 35.9}}, "structure": {"cell": {"a": 7.669}, "sites": [["Ca", "4a", 0, 0, 0], ["La", "4b", 0.5, 0.5, 0.5], ["Mg", "4c", 0.25, 0.25, 0.25], ["Zn", "4d", 0.75, 0.75, 0.75]], "relaxed_in": "r²SCAN", "starting_structure": "a calculated one from the Alexandria database"}, "ground_state": {"method": "r²SCAN", "program": "our DFT code", "energy_above_hull_meV_per_atom": 45, "magnetic_order": "none"}, "run_times": {"this_property": ["Our DFT code, r²SCAN single point with Bader charges (4 atoms, 12×12×12 k-mesh): 15 s on 4 vCPUs (Intel Xeon)."]}}